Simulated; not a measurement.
{"formula": "AgGaSe2", "space_group": "I-42d", "property": "point defect", "of": {"defect": "interstitial H"}, "method": {"name": "r²SCAN supercell at one k-point, searched from several starting structures in PBEsol, corrected for its size, and set against HSE06's band edges", "program": "VASP 6.6.1, with our DFT code for the band edges and the permittivity, and pydefect 0.10.1 for the correction", "known_error": "Hydrogen's levels were 0.07 eV from measured ones on average in eight semiconductors; formation energies were 0.5 eV off for Schottky and Frenkel pairs, nearly all in halides, and a like calculation of neutral oxygen vacancies was 0.8 eV off."}, "notes": ["Charges from +1 to −1 were calculated, in a supercell of 48 atoms whose images lie 11.0 Å apart. There, at one mean-value k-point, away from Γ, VASP relaxed eleven defect structures with PBEsol, and then, with r²SCAN, the best at each charge that the defect held. A relaxation stops, often at its first step in the second functional, once it is predicted to gain under 4 meV more in the first or 8 meV in the second, and that gain is counted. One that runs out of steps may have up to 50 meV left. The size correction (after Kumagai and Oba) uses a static permittivity of 10.6.", "H₂ is taken as no richer than at 1000 K and 1 bar, and all else is at 0 K.", "Only its likeliest places were calculated, so a lower one may have been missed. Only the nearest neighbours are listed, so longer bonds may be left out.", "The remaining notes are on the crystal's structure and ground state.", "r²SCAN puts Cu's and Ag's filled d levels too high, so such a compound's gap is typically 0.6 to 1.1 eV too narrow, and can close."], "structure": {"cell": {"a": 6.016, "c": 10.995}, "sites": [["Ag", "4a", 0, 0, 0], ["Ga", "4b", 0, 0, 0.5], ["Se", "8d", 0.2823, 0.25, 0.125]], "relaxed_in": "r²SCAN", "starting_structure": "a measured one from the Crystallography Open Database"}, "values": {"host_band_gap_eV": 1.4, "stable_charges": [1, -1], "transition_levels": [{"charges": "+1/-1", "above_valence_band_eV": 1.23, "below_conduction_band_eV": 0.17}], "formation_energy_with_fermi_level_at_valence_band_top_eV": {"+1": 0.76, "-1": 3.22}, "formation_energy_with_fermi_level_in_mid_gap_eV": 1.46, "growth_for_these_energies": {"favours_the_defect": "most", "chemical_potentials_from_elements_at_0_K_eV": {"H": -0.71}, "in_equilibrium_with": ["H₂ gas at 1000 K and 1 bar"]}}, "ground_state": {"method": "r²SCAN", "program": "our DFT code", "energy_above_hull_meV_per_atom": 0, "magnetic_order": "none"}, "notes_on_the_results": {"notes": ["Aligned by the mean electrostatic potential, HSE06's valence-band top lies 0.36 eV below r²SCAN's, and its conduction-band bottom 0.23 eV above r²SCAN's, whose gap is 0.81 eV with the supercell's settings. Unless it is said below, a deep level stays put while those edges move, so its depth changes by that edge's shift.", "The level (+1/−1) takes more than one electron at once (negative U), and there the charge 0 lies 0.16 eV higher by a hydrogen-like estimate.", "At a charge of +1, it has 1 Se at 1.52 Å. At a charge of −1, it has 1 Ga at 1.59 Å, and one Ga atom has moved 1.0 Å towards it."]}, "run_times": {"this_property": ["Our DFT code, r²SCAN single point (8 atoms, 75 k-points): 5 s on 4 vCPUs (Intel Xeon 6975P-C).", "Our DFT code, HSE06 single point with band energies (8 atoms, 75 k-points, bands at 2 k-points): 47 s on 16 vCPUs (AMD EPYC).", "Our DFT code, r²SCAN single point with band energies (8 atoms, 5×5×5 k-mesh, bands at 4 k-points): 12 s on 4 vCPUs (AMD EPYC).", "Our DFT code, r²SCAN DFPT Γ-point phonons, permittivity and Born charges with their ground state (8 atoms, 5×5×5 k-mesh, 5×5×5 k-mesh for the density and further k-points of its own for the field's response): 45 s on 16 vCPUs (AMD EPYC).", "pydefect, finite-size charge corrections, 11 runs: 1 to 3 s each on 4 vCPUs, summing to 22 s.", "Its runs, timed or not, include those on the perfect crystal, and any on an element, but not those behind its hull of competing phases."]}}